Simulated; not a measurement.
{"formula": "Ba2ZnHfS5", "space_group": "Cmc2_1", "property": "lattice thermal conductivity", "of": {"temperature_K": 600}, "method": {"name": "the phonons' Boltzmann equation with three-phonon, four-phonon and isotope scattering, and wave-like tunnelling between branches, on forces from r²SCAN+rVV10", "program": "The DFT code, phono3py 4.13 and FourPhonon 1.3, with our own scripts for the force constants", "known_error": "In our test of r²SCAN near 300 K on 7 crystals with such strongly damped phonons, it was typically a factor of 1.4 from the measured value, and mostly too low."}, "notes": ["The crystal is taken as perfectly ordered, and any mixing of its elements on one kind of site, as in a solid solution, would usually lower the conductivity, and greatly if their masses differ widely.", "The conductivity is a mean over directions, for the perfect lattice as it is at 0 K, whether or not that survives to this temperature.", "The force constants were fitted to the forces in 78 randomly displaced supercells, with Born charges found by perturbation theory with r²SCAN.", "The strongest bonds set the cubic forces' share, which says little of a loosely held atom.", "The carriers' medians are weighted by the heat that each mode carries, and that of the free path needn't be the product of the other two. These medians follow whichever modes still carry the heat, so more scattering can raise them.", "The carriers' speed along a direction is only its part that way, and the figures that name no direction are of the mean.", "Branches are counted from the lowest at each wavevector.", "The phonons' mesh has 390 wavevectors, and a listed mode's share of the heat is that of all its equivalent wavevectors together. The modes nearest Γ also stand for the longer waves that the mesh misses, so their shares, and those of the lowest frequencies, depend on the mesh. The four-phonon rates are sampled at random, so the lifetime and share of a mode that is scattered mostly that way can be far off.", "Tunnelling between branches is in the conductivity, and is left out of the shares of the heat and of the medians.", "An element's sites are numbered in the order in which the structure lists them.", "Wavevectors q are in the reciprocal axes of the conventional cell. After ≡ comes the shortest equivalent one.", "The values leave out spin–orbit coupling.", "The remaining notes are on the crystal's structure and ground state.", "The gap in r²SCAN+rVV10 is typically 20 to 30% too narrow, by our tests."], "caution": "Some of these results are doubtful; see the notes after them.", "values": {"conductivity_W_per_m_K": 0.95, "conductivity_by_axis_W_per_m_K": {"a": 1.6, "b": 0.57, "c": 0.73}, "isotopically_pure_conductivity_W_per_m_K": 0.95, "conductivity_in_100_nm_grains_W_per_m_K": 0.8, "conductivity_by_axis_within_one_100_nm_grain_W_per_m_K": {"a": 1.3, "b": 0.48, "c": 0.59}, "frequency_below_which_heat_is_carried_in_100_nm_grains_cm-1": {"50%": 40, "90%": 107}, "percent_of_heat_by_the_lowest_three_branches_in_100_nm_grains": 57, "lattice_thermal_diffusivity_mm2_per_s": 0.58, "isochoric_heat_capacity_MJ_per_m3_K": 1.65, "heat_carriers": {"median_free_path_nm": 12, "median_speed_km_per_s": 2.0, "median_lifetime_ps": 5.6, "percent_of_heat_capacity_that_carries_half_the_heat": 0.56}, "heat_carriers_along_the_best_direction": {"median_speed_km_per_s": 1.6, "median_lifetime_ps": 4.2, "percent_of_heat_capacity_that_carries_half_the_heat": 0.77}, "heat_carriers_along_the_worst_direction": {"median_speed_km_per_s": 1.7, "median_lifetime_ps": 13, "percent_of_heat_capacity_that_carries_half_the_heat": 0.09}, "frequency_below_which_heat_is_carried_cm-1": {"50%": 35, "90%": 100}, "percent_of_heat_by_frequency_cm-1": {"0 to 20": 17, "20 to 40": 42, "40 to 60": 14, "60 to 80": 6, "80 to 100": 10, "100 to 120": 5, "120 to 140": 2, "over 140": 3}, "percent_of_heat_by_branch": {"1": 23, "2": 22, "3": 20, "4": 5, "5": 4, "6": 1, "7 to 54": 25}, "modes_that_carry_the_most_heat": [{"branch": 3, "at": "q = (0, 0, 1/5)", "equivalent_wavevectors": 2, "frequency_cm-1": 20, "speed_km_per_s": 3.8, "lifetime_ps": 24, "percent_of_heat": 3.6}, {"branch": 1, "at": "q = (1/13, 0, 0)", "equivalent_wavevectors": 2, "frequency_cm-1": 18, "speed_km_per_s": 2.7, "lifetime_ps": 33, "percent_of_heat": 3.3}, {"branch": 2, "at": "q = (1/13, 0, 1/5)", "equivalent_wavevectors": 4, "frequency_cm-1": 20, "speed_km_per_s": 2.4, "lifetime_ps": 23, "percent_of_heat": 2.9}, {"branch": 1, "at": "q = (1/13, 0, 1/5)", "equivalent_wavevectors": 4, "frequency_cm-1": 20, "speed_km_per_s": 2.3, "lifetime_ps": 24, "percent_of_heat": 2.7}, {"branch": 2, "at": "q = (1/13, 1/3, 1/5)", "equivalent_wavevectors": 8, "frequency_cm-1": 25, "speed_km_per_s": 2.1, "lifetime_ps": 14, "percent_of_heat": 2.5}, {"branch": 3, "at": "q = (1/13, 0, 0)", "equivalent_wavevectors": 2, "frequency_cm-1": 30, "speed_km_per_s": 4.5, "lifetime_ps": 8.9, "percent_of_heat": 2.5}, {"branch": 3, "at": "q = (0, 1/3, 0)", "equivalent_wavevectors": 2, "frequency_cm-1": 22, "speed_km_per_s": 3.2, "lifetime_ps": 18, "percent_of_heat": 2.4}, {"branch": 3, "at": "q = (0, 1/3, 1/5)", "equivalent_wavevectors": 4, "frequency_cm-1": 30, "speed_km_per_s": 3.3, "lifetime_ps": 10, "percent_of_heat": 2.3}], "heat_capacity_weighted_anharmonic_linewidth_percent_of_frequency": 7.1, "cubic_forces_at_classical_thermal_displacements_percent_of_harmonic": 28, "four_phonon_percent_of_heat_carrying_phonons_scattering": 18, "tunnelling_percent_of_conductivity": 24}, "structure": {"cell": {"a": 3.94, "b": 17.849, "c": 12.592}, "sites": [["Ba", "4a", 0, 0.1128, 0], ["Ba", "4a", 0, 0.1273, 0.3781], ["Zn", "4a", 0, 0.443, 0.2429], ["Hf", "4a", 0, 0.2086, 0.6736], ["S", "4a", 0, 0.0627, 0.6437], ["S", "4a", 0, 0.2881, 0.0408], ["S", "4a", 0, 0.3063, 0.3105], ["S", "4a", 0, 0.3457, 0.6857], ["S", "4a", 0, 0.499, 0.4028]], "relaxed_in": "r²SCAN+rVV10", "starting_structure": "a calculated one from the Alexandria database"}, "ground_state": {"method": "r²SCAN+rVV10", "program": "dft", "energy_above_hull_meV_per_atom": 33, "magnetic_order": "none"}, "notes_on_the_results": {"notes": ["The conductivity would be 22% higher without four-phonon scattering, and 2% lower in the relaxation-time approximation.", "Our own correction for the longest sound waves, which phono3py's mesh samples poorly, gives 12% of the conductivity.", "The grains' walls are taken to scatter every phonon. The conductivity in grains includes 0.23 W/(m K) of tunnelling, which was calculated again with the walls' scattering added to the modes' widths. The values by axis within one grain include tunnelling.", "Tunnelling isn't calculated again for the mean values without four-phonon scattering and with one isotope of each element, but is held at 0.23 W/(m K).", "By the fitted force constants, the lowest optical mode at Γ is 40 cm⁻¹, moving the atoms mostly along a, with 92% of its kinetic energy on Hf; and the lowest mode of the waves that double the cell, at the zone-boundary point q = (1, 0, 0) ≡ (0, 1, 0), is 23 cm⁻¹, moving the atoms mostly along c, with 55% of its kinetic energy on Ba (30% on Ba2 and 25% on Ba1), 27% on Hf and 16% on S. Under 40 cm⁻¹ the fit can be off by tens of cm⁻¹, and can hide a weak instability. A mode can be low because its atoms are heavy, so these shares needn't show which atom is held most loosely.", "At 600 K its phonons are strongly damped. Heat then also shifts their frequencies, which is left out, and can change the value by a third or more.", "A separate calculation of its harmonic spectrum, by frozen waves, found no imaginary mode at its own wavevectors."]}, "run_times": {"this_property": ["Drawing of randomly displaced supercells: 2 s on 4 vCPUs (Intel Xeon).", "r²SCAN+rVV10 single point, 82 runs: from 10 s (54 atoms, 2×2×2 k-mesh) to 47 s (90 atoms, 12 k-points) on 16 vCPUs, summing to 28 min.", "r²SCAN DFPT permittivity and Born charges with their ground state (18 atoms, 81 k-points, further k-points of its own for the field's response): 66 s on 16 vCPUs (AMD EPYC).", "phono3py and FourPhonon, phonon Boltzmann transport with three-phonon scattering and randomly sampled four-phonon processes, after a fit of force constants to given forces (18 atoms, 390 three-phonon q-points): 4.9 min on 16 vCPUs (AMD EPYC).", "Together these used 9.1 vCPU-hours."]}}